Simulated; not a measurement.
{"material": "amorphous SiO₂/largely crystalline HfO₂ with an oxide layer of 50% Ga and 50% Y", "family": "dipole layers between amorphous silica and largely crystalline hafnia", "design": {"dopant": "Ga", "codopant": "Y", "share": 50}, "added_cations_1e14_per_cm2": {"Ga": 3.63, "Y": 3.63}, "method": "Learned potentials made this structure. NEP89 quenched the two films, and PET-MAD relaxed them, and then, with every mass set to 25 u, melted the middle of the stack at 5000 K, held it at 3200 K for 4.5 ps, cooled it to 1400 K in 9 ps and then to 100 K, and relaxed it. r²SCAN at 500 eV (PAW, Γ point, dipole correction) then relaxed it for up to 12 steps, towards 0.12 eV/Å. Atoms tagged 0 stayed where the potentials put them, and those tagged 2 moved as one body. The undoped stacks' and crystalline oxides' values were calculated beforehand in the DFT code, with the same PAW files. A threshold shift is the vacuum step of a blank, which is the same stack with a layer of HfO₂, less this stack's.", "check_against_measurements": "This method missed its check: for six elements, differences between mean shifts were 0.32 V off, where 0.25 was allowed and predicting no change gives 0.44. That supports a large change's direction, and not its size. The other quantities are unchecked. No measured shift was compared for Ga. Measured with Y alone, in other stacks: −0.14 V for 0.1 nm of its oxide, and −0.22 V for 0.7 nm (Zheng et al., IEEE Transactions on Electron Devices, 2022).", "limits": "There is no silicon channel, gate metal or fixed charge, and the layer was put at the interface by hand. The potentials have no explicit long-range electrostatics. PET-MAD's energies favour large dipoles more than r²SCAN's do, so it probably exaggerates differences between layers. The slab's free faces can set its gap. The melt's height is fixed by an assumed volume for each oxide, which the added thickness mostly repeats.", "note": "This is one small glass. Its step scatters from glass to glass by 0.6 to 1.2 V, depending on the layer, so only the mean of many is a prediction. A state's shares are as the DFT code divides it among the atoms, and another division would give other shares.", "zero_of_the_shifts": "The blank only adds HfO₂ to HfO₂, which should shift nothing, yet its vacuum step lies 0.26 ± 0.05 V from that of the stack with no layer, for an unknown cause. So the zero of these shifts is unsure by about that much, and those from the blank were mostly more negative than the measured ones. This layer's mean shift is negative from the blank and positive from the stack with no layer, so the calculation doesn't show which way it moves a threshold.", "threshold_shift_of_all_cells_V": {"mean": -0.249, "standard_error": 0.071, "cells": 126, "mean_from_the_stack_with_no_layer": 0.009}, "r2SCAN": {"vacuum_step_hafnia_less_silica_eV": -1.34, "slab_gap_eV": 4.339, "highest_filled_state_shares": {"O": 0.94, "Si": 0.03, "Hf": 0.0, "Y": 0.01, "Ga": 0.01}, "lowest_empty_state_shares": {"O": 0.54, "Si": 0.04, "Hf": 0.1, "Y": 0.2, "Ga": 0.13}, "threshold_shift_V": -0.5, "largest_force_left_eV_per_angstrom": 0.171, "dopants": {"Ga": {"effective_coordination_number": 4.22, "oxygen_bond_angstrom": 1.868, "share_of_its_oxygens_on_Si": 0.44, "share_of_its_oxygens_on_Hf": 0.5}, "Y": {"effective_coordination_number": 4.87, "oxygen_bond_angstrom": 2.24, "share_of_its_oxygens_on_Si": 0.53, "share_of_its_oxygens_on_Hf": 0.33}}, "Si_O_Si_bridges": 41, "oxygens_on_one_Si": 14, "O_O_bonds": 0}, "structure_from_the_learned_potentials": {"cell_angstrom": [10.5, 10.5, 29.0], "elements": "O Si O Si O O Si Si O Si O Si O O O O Si O O O O Si Si O O O Si O O O O O Si O O O O Si O O O O Si O O Si Si Si O O O Si O O Si O O O O O O Si Si O O O O O Si Si Si Si O Hf O O Hf O O O Hf Hf O O O Hf O Hf O Hf O O Hf O O O O Hf O O O O O Hf Hf O O Hf Hf O O Hf Hf O Hf O O Hf O O O O O O O O Hf O Hf O Hf O O O O O O Hf O O O Hf Hf Hf Y Y O Ga Ga Ga Y Y Ga O O O O O O O O O O O", "tags": "00111000011111000101011110011001010101110110101111110011011000000000001111222222211212111121222212111111212122222222212111122221112212121111211111111111111111111111", "positions_angstrom": [[10.264, 2.8, 5.522], [2.263, 7.018, 7.066], [7.18, 8.998, 13.4], [7.825, 7.725, 14.209], [4.006, 9.049, 9.922], [3.798, 2.827, 8.311], [10.419, 5.594, 7.562], [8.931, 3.667, 6.031], [3.517, 6.931, 6.063], [3.75, 8.624, 14.653], [9.457, 4.544, 11.967], [3.772, 2.611, 9.896], [8.209, 6.481, 13.237], [4.589, 1.227, 10.187], [2.628, 7.058, 8.647], [5.298, 7.05, 7.887], [6.586, 6.3, 8.479], [2.246, 2.384, 10.375], [7.691, 7.498, 8.544], [0.28, 6.706, 12.855], [1.378, 5.684, 6.883], [1.542, 1.562, 11.592], [5.824, 9.645, 12.83], [0.322, 2.41, 12.202], [0.822, 0.203, 11.071], [4.754, 1.205, 6.37], [3.985, 2.627, 6.707], [6.009, 9.89, 11.233], [9.437, 2.861, 18.029], [5.816, 10.239, 8.34], [1.142, 0.468, 6.152], [2.386, 9.542, 14.479], [9.658, 3.0, 8.592], [3.208, 1.524, 15.532], [2.437, 2.69, 6.158], [5.243, 5.43, 12.58], [10.167, 6.987, 8.338], [9.427, 6.126, 12.197], [6.156, 5.785, 9.972], [4.486, 9.339, 15.984], [7.506, 3.908, 5.244], [1.62, 8.298, 10.626], [5.124, 10.222, 9.887], [3.308, 9.922, 7.462], [2.674, 1.24, 12.668], [5.055, 7.336, 6.3], [0.654, 9.488, 10.048], [9.09, 7.566, 9.406], [8.996, 6.704, 10.744], [5.497, 0.478, 13.746], [9.187, 2.587, 10.087], [4.933, 5.428, 11.02], [1.452, 8.335, 6.558], [1.031, 9.946, 8.559], [3.04, 7.748, 10.036], [4.39, 3.922, 10.609], [5.306, 8.948, 6.076], [3.724, 6.549, 10.868], [9.598, 9.023, 9.901], [5.923, 6.235, 5.434], [10.247, 4.506, 8.744], [1.723, 9.815, 7.137], [6.281, 4.722, 6.006], [6.855, 5.044, 7.495], [4.933, 3.802, 6.078], [8.547, 2.899, 7.413], [9.44, 5.187, 6.34], [0.447, 2.175, 8.007], [0.943, 2.064, 6.437], [4.836, 10.209, 7.035], [1.952, 2.628, 15.804], [9.37, 2.954, 11.704], [1.996, 3.884, 14.85], [0.594, 9.178, 18.424], [0.627, 6.35, 23.692], [0.622, 8.792, 23.754], [9.377, 2.404, 23.331], [2.373, 6.399, 21.734], [4.123, 6.349, 23.691], [2.374, 1.152, 21.75], [2.373, 7.645, 23.323], [4.164, 4.256, 18.132], [7.312, 1.33, 15.582], [9.374, 9.124, 21.94], [5.867, 8.25, 18.256], [5.876, 2.404, 23.331], [5.612, 0.32, 17.94], [5.801, 1.572, 19.531], [9.479, 5.356, 18.078], [2.396, 6.708, 19.645], [5.871, 6.403, 21.733], [8.205, 2.385, 12.637], [0.626, 4.986, 22.215], [2.374, 3.87, 21.934], [7.625, 8.792, 23.756], [0.625, 3.548, 23.75], [7.569, 0.063, 20.019], [9.374, 7.648, 23.324], [4.875, 3.144, 13.971], [4.106, 7.836, 19.93], [7.654, 7.769, 19.983], [5.858, 3.055, 18.092], [4.077, 0.044, 20.038], [9.364, 6.633, 19.652], [4.124, 10.238, 22.232], [0.644, 0.002, 20.039], [9.377, 6.4, 21.737], [0.588, 4.114, 18.437], [7.626, 10.24, 22.234], [5.876, 3.874, 21.936], [7.626, 1.106, 23.708], [2.375, 2.402, 23.332], [0.624, 10.238, 22.232], [9.378, 3.87, 21.932], [7.628, 4.986, 22.213], [0.628, 1.105, 23.708], [4.122, 8.79, 23.752], [9.362, 1.467, 19.588], [4.126, 1.104, 23.707], [6.08, 5.592, 18.058], [4.224, 5.284, 19.948], [0.597, 9.341, 16.339], [0.722, 2.554, 19.763], [5.876, 9.128, 21.944], [7.628, 3.549, 23.746], [5.875, 1.156, 21.75], [5.874, 7.646, 23.323], [0.712, 1.524, 15.72], [7.677, 9.214, 18.48], [9.363, 8.1, 18.175], [4.124, 4.986, 22.215], [2.373, 9.125, 21.941], [0.599, 5.234, 20.118], [9.375, 1.151, 21.751], [0.639, 7.742, 19.896], [7.623, 6.352, 23.686], [2.389, 0.16, 17.927], [2.356, 1.36, 19.615], [2.307, 5.339, 18.179], [7.624, 2.536, 19.744], [4.124, 3.547, 23.748], [7.721, 4.029, 18.239], [4.118, 9.252, 18.403], [5.898, 6.758, 19.694], [9.193, 0.068, 15.791], [6.998, 3.003, 14.279], [6.712, 7.152, 15.247], [1.978, 0.084, 15.999], [6.051, 0.043, 16.059], [6.264, 5.698, 16.18], [3.739, 5.05, 14.148], [0.846, 7.836, 14.527], [3.992, 1.595, 13.792], [4.535, 4.969, 16.183], [7.464, 4.301, 16.116], [3.91, 2.606, 19.514], [7.673, 5.221, 20.032], [3.08, 7.154, 14.812], [7.479, 9.453, 16.496], [9.393, 0.13, 18.068], [2.153, 3.012, 17.411], [9.223, 8.406, 14.746], [4.601, 8.65, 13.269], [2.4, 8.143, 18.109]]}, "structure_after_r2SCAN": {"cell_angstrom": [10.5, 10.5, 29.0], "elements": "O Si O Si O O Si Si O Si O Si O O O O Si O O O O Si Si O O O Si O O O O O Si O O O O Si O O O O Si O O Si Si Si O O O Si O O Si O O O O O O Si Si O O O O O Si Si Si Si O Hf O O Hf O O O Hf Hf O O O Hf O Hf O Hf O O Hf O O O O Hf O O O O O Hf Hf O O Hf Hf O O Hf Hf O Hf O O Hf O O O O O O O O Hf O Hf O Hf O O O O O O Hf O O O Hf Hf Hf Y Y O Ga Ga Ga Y Y Ga O O O O O O O O O O O", "tags": "00111000011111000101011110011001010101110110101111110011011000000000001111222222211212111121222212111111212122222222212111122221112212121111211111111111111111111111", "positions_angstrom": [[10.264, 2.8, 5.522], [2.263, 7.018, 7.066], [7.261, 8.93, 13.146], [7.814, 7.658, 14.008], [3.999, 9.066, 9.907], [3.798, 2.827, 8.311], [10.419, 5.594, 7.562], [8.931, 3.667, 6.031], [3.517, 6.931, 6.063], [3.712, 8.413, 14.286], [8.897, 4.22, 12.085], [3.776, 2.609, 9.879], [8.069, 6.372, 13.063], [4.611, 1.242, 10.197], [2.628, 7.058, 8.647], [5.298, 7.05, 7.887], [6.586, 6.3, 8.479], [2.239, 2.341, 10.266], [7.691, 7.498, 8.544], [0.184, 6.205, 12.735], [1.378, 5.684, 6.883], [1.528, 1.546, 11.478], [5.867, 9.504, 12.65], [0.416, 2.56, 12.058], [0.686, 0.234, 11.019], [4.754, 1.205, 6.37], [3.985, 2.627, 6.707], [6.082, 9.891, 11.103], [9.437, 2.743, 17.519], [5.816, 10.239, 8.34], [1.142, 0.468, 6.152], [2.353, 9.303, 13.992], [9.658, 3.0, 8.592], [3.24, 1.361, 15.208], [2.437, 2.69, 6.158], [5.373, 5.394, 12.505], [10.167, 6.987, 8.338], [9.257, 5.824, 12.114], [6.17, 5.757, 9.945], [4.344, 9.141, 15.629], [7.506, 3.908, 5.244], [1.644, 8.321, 10.651], [5.119, 10.237, 9.847], [3.308, 9.922, 7.462], [2.662, 1.112, 12.499], [5.055, 7.336, 6.3], [0.63, 9.464, 10.042], [9.081, 7.472, 9.424], [8.994, 6.413, 10.624], [5.481, 0.266, 13.655], [9.16, 2.499, 10.041], [4.958, 5.428, 10.978], [1.452, 8.335, 6.558], [1.031, 9.946, 8.559], [3.052, 7.754, 10.032], [4.326, 3.942, 10.607], [5.306, 8.948, 6.076], [3.746, 6.555, 10.866], [9.604, 8.893, 9.995], [5.923, 6.235, 5.434], [10.247, 4.506, 8.744], [1.723, 9.815, 7.137], [6.281, 4.722, 6.006], [6.855, 5.044, 7.495], [4.933, 3.802, 6.078], [8.547, 2.899, 7.413], [9.44, 5.187, 6.34], [0.447, 2.175, 8.007], [0.943, 2.064, 6.437], [4.836, 10.209, 7.035], [1.947, 2.413, 15.46], [9.35, 2.696, 11.666], [1.974, 3.707, 14.564], [0.593, 9.072, 17.925], [0.629, 6.249, 23.165], [0.624, 8.69, 23.226], [9.378, 2.302, 22.804], [2.374, 6.298, 21.206], [4.124, 6.248, 23.163], [2.375, 1.05, 21.222], [2.374, 7.544, 22.795], [4.191, 4.133, 17.712], [7.368, 1.433, 15.227], [9.375, 9.023, 21.413], [5.894, 8.186, 17.769], [5.877, 2.302, 22.804], [5.52, 0.272, 17.394], [5.795, 1.45, 19.026], [9.498, 5.242, 17.558], [2.388, 6.589, 19.111], [5.872, 6.302, 21.205], [8.436, 1.79, 12.606], [0.628, 4.885, 21.688], [2.375, 3.768, 21.407], [7.626, 8.691, 23.228], [0.626, 3.447, 23.222], [7.554, -0.052, 19.474], [9.375, 7.546, 22.796], [4.964, 2.999, 13.544], [4.093, 7.724, 19.393], [7.678, 7.672, 19.463], [5.87, 2.943, 17.607], [4.079, -0.054, 19.516], [9.369, 6.528, 19.123], [4.126, 10.137, 21.704], [0.646, -0.095, 19.527], [9.378, 6.298, 21.209], [0.58, 3.988, 17.96], [7.627, 10.138, 21.706], [5.877, 3.773, 21.409], [7.627, 1.005, 23.181], [2.376, 2.3, 22.804], [0.626, 10.137, 21.705], [9.379, 3.768, 21.405], [7.629, 4.885, 21.686], [0.629, 1.003, 23.181], [4.124, 8.689, 23.224], [9.365, 1.352, 19.068], [4.127, 1.003, 23.18], [6.024, 5.474, 17.61], [4.211, 5.188, 19.472], [0.595, 9.206, 15.863], [0.694, 2.454, 19.306], [5.877, 9.027, 21.417], [7.629, 3.447, 23.219], [5.876, 1.054, 21.222], [5.875, 7.545, 22.795], [0.732, 1.329, 15.258], [7.717, 9.104, 17.936], [9.371, 7.969, 17.631], [4.125, 4.884, 21.687], [2.375, 9.023, 21.413], [0.6, 5.137, 19.6], [9.376, 1.049, 21.223], [0.635, 7.638, 19.39], [7.624, 6.25, 23.159], [2.357, 0.006, 17.45], [2.35, 1.273, 19.076], [2.311, 5.176, 17.664], [7.631, 2.42, 19.243], [4.125, 3.446, 23.22], [7.729, 3.912, 17.754], [4.106, 9.135, 17.857], [5.9, 6.701, 19.192], [9.19, 0.075, 15.215], [7.124, 3.065, 13.838], [6.679, 7.167, 15.045], [2.015, -0.132, 15.51], [6.074, 0.125, 15.592], [6.204, 5.614, 15.748], [3.663, 4.851, 13.787], [0.816, 7.582, 14.232], [4.057, 1.483, 13.518], [4.525, 4.805, 15.742], [7.476, 4.295, 15.662], [3.929, 2.506, 19.062], [7.691, 5.115, 19.51], [3.052, 6.935, 14.399], [7.462, 9.474, 15.966], [9.408, 0.018, 17.544], [2.12, 2.752, 17.071], [9.261, 8.272, 14.418], [4.665, 8.464, 12.964], [2.38, 7.99, 17.582]]}, "run_times": ["melt and quench of 2 cells with the learned potential PET-MAD, 64 runs (164 atoms): 1,965 to 5,488 s each on 4 vCPUs (AMD EPYC, Intel Xeon).", "r²SCAN relaxation, 127 runs (164 atoms): 103 to 983 s each on 16 vCPUs (AMD EPYC, Intel Xeon).", "HSE06 single point, 4 runs (164 atoms): 441 to 606 s each on 16 vCPUs (AMD EPYC)."]}